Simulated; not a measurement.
{"formula": "Y3Mg2Sb3O14", "space_group": "R-3m", "property": "electric field gradients and quadrupole couplings", "method": {"name": "r²SCAN", "program": "dft", "known_error": "In our tests on 74 crystals, 83 quadrupole couplings of various elements lay typically 10% from the measured ones, and within 25% four times in five, though small ones can be far off."}, "notes": ["The gradients are for atoms at rest. Vzz is the tensor's principal value of largest size. A coupling is the size of eQVzz/h, for the isotope's tabulated quadrupole moment Q (Stone, IAEA, INDC(NDS)-0833, 2021). A site's number counts its element's sites in the structure's order.", "Spin–orbit coupling is left out, which can move the gradients at and beside Sb. In our tests it moved some heavy elements' by next to nothing, and Bi's in Bi₂Se₃ by over half.", "The remaining notes are on the crystal's structure and ground state.", "The gap in r²SCAN is typically 20 to 30% too narrow, by our tests."], "caution": "Some of these results are doubtful; see the notes after them.", "structure": {"cell": {"a": 7.315, "c": 17.252}, "sites": [["Y", "9d", 0.5, 0, 0.5], ["Mg", "3a", 0, 0, 0], ["Mg", "3b", 0, 0, 0.5], ["Sb", "9e", 0.5, 0, 0], ["O", "6c", 0, 0, 0.1168], ["O", "18h", 0.136, 0.864, 0.6891], ["O", "18h", 0.146, 0.854, 0.4444]], "relaxed_in": "r²SCAN", "starting_structure": "a guess, made by putting other elements into another crystal's structure, and relaxing or resizing it with learned potentials"}, "values": {"sites": {"Y": {"Vzz_1e21_V_per_m2": -7.97, "asymmetry": 0.63}, "Mg1": {"Vzz_1e21_V_per_m2": -4.52, "asymmetry": 0.0, "isotope": "25Mg", "quadrupole_coupling_size_MHz": 21.7, "highest_NQR_line_MHz": 6.52}, "Mg2": {"Vzz_1e21_V_per_m2": 1.48, "asymmetry": 0.0, "isotope": "25Mg", "quadrupole_coupling_size_MHz": 7.14, "highest_NQR_line_MHz": 2.14}, "Sb": {"Vzz_1e21_V_per_m2": -15.4, "asymmetry": 0.29, "Vzz_axis": "along c (towards a neighbouring O)", "isotope": "121Sb", "quadrupole_coupling_size_MHz": 202, "highest_NQR_line_MHz": 59.7}, "O1": {"Vzz_1e21_V_per_m2": 1.5, "asymmetry": 0.0, "isotope": "17O", "quadrupole_coupling_size_MHz": 0.931, "highest_NQR_line_MHz": 0.279}, "O2": {"Vzz_1e21_V_per_m2": 7.45, "asymmetry": 0.97, "isotope": "17O", "quadrupole_coupling_size_MHz": 4.61, "highest_NQR_line_MHz": 1.23}, "O3": {"Vzz_1e21_V_per_m2": 8.06, "asymmetry": 0.13, "isotope": "17O", "quadrupole_coupling_size_MHz": 4.99, "highest_NQR_line_MHz": 1.49}}}, "ground_state": {"method": "r²SCAN", "program": "dft", "energy_above_hull_meV_per_atom": 0, "magnetic_order": "none"}, "notes_on_the_results": {"notes": ["By Löwdin's projections, Sb's p orbital along the axis of Vzz holds 0.60 electrons, and the two across it 0.59 each on average. These counts move charge from anions to cations, so they compare only between sites with like neighbours, and to about 0.03 electron. In our tests an imbalance of under 0.2 electron followed the gradient poorly.", "Where the asymmetry is near 1, Vzz's sign and axis say little."]}, "run_times": {"this_property": ["r²SCAN single point with electric field gradients (22 atoms, 175 k-points): 15 s on 4 vCPUs (AMD EPYC).", "r²SCAN single point (22 atoms, 175 k-points): 18 s on 4 vCPUs (AMD EPYC).", "Together these used 2.2 vCPU-minutes."]}}